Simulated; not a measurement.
{"formula": "YNi2Ga2", "space_group": "P4/nmm", "property": "magnetic moments under pressure", "method": {"name": "r²SCAN, from cells of slightly less and more volume with the shape and atoms relaxed, at 0 K", "program": "dft", "known_error": "In our tests of r²SCAN on three strongly magnetic metals, the net moment's fall with pressure was within 12% of the measured one in two of them, but three times too small in YFe₂, and in 29 crystals whose d ln m/d ln V was 1 or more, another meta-GGA found no magnetic order in half, and typically differed by a factor of two in the rest."}, "caution": "The crystal's structure or ground state is in some doubt; see the notes after the results.", "values": {"log_moment_slope_with_log_volume": 2.44, "hydrostatic_bulk_modulus_GPa": 121}, "structure": {"origin_choice": 2, "cell": {"a": 4.044, "c": 9.781}, "sites": [["Y", "2c", 0.25, 0.25, 0.249], ["Ni", "2a", 0.75, 0.25, 0], ["Ni", "2c", 0.25, 0.25, 0.6332], ["Ga", "2b", 0.75, 0.25, 0.5], ["Ga", "2c", 0.25, 0.25, 0.8725]], "relaxed_in": "r²SCAN", "starting_structure": "a calculated one from the Open Quantum Materials Database"}, "ground_state": {"method": "r²SCAN", "program": "dft", "energy_above_hull_meV_per_atom": 22, "magnetic_order": "antiferromagnetic", "kind_of_order_is_decided_in_this_method": false}, "notes_on_the_results": {"notes": ["With 2% less and more volume (steps of 0.02 in ln V), and the shape and atoms relaxed, in the same magnetic order, the pressure changes by +2.52 and −2.31 GPa, which is a bulk modulus of 121 GPa. Each 1% of volume changes a by 0.39% and c by 0.22%.", "The integral of the spin density's size, which is 0.08 μB per atom, changes by −5.03% when squeezed and by +4.75% when stretched, so d ln m/d ln V is 2.44.", "The remaining notes are on the crystal's structure and ground state.", "The magnetic order is undecided, since the lowest states are too close to rank with confidence. DFT often gives a metal weak moments that the real one lacks, so this one's may not be real."]}, "run_times": {"this_property": ["r²SCAN relaxation in a fixed cell, 5 runs (20 atoms, 288 k-points, spin-polarised): from 25 s (1 step) to 40 s (3 steps) on 16 vCPUs (AMD EPYC), summing to 2.8 min."]}}